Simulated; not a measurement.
{"formula": "RhP2", "space_group": "P2_1/c", "property": "doping limits", "method": {"name": "r²SCAN supercells of the charged native defects, at one k-point, corrected for their size, and set against HSE06's band edges", "program": "VASP 6.6.1, with our DFT code for the band edges and the permittivity, and pydefect 0.10.1 for the correction", "known_error": "Where two crystals' limits differed by 0.75 eV or more, the one with the lower value had reached the higher measured carrier density in 26 of 26 p-type pairs, mostly against three oxides, and 36 of 47 n-type ones, and in wide gaps the limits can be too hopeful by 0.7 eV or more."}, "notes": ["A limit is the Fermi level at which the first of these native defects costs nothing, and says nothing of whether a dopant dissolves or is shallow."], "caution": "The crystal's structure or ground state is in some doubt; see the notes after the results.", "values": {"host_band_gap_eV": 0.82, "p_type_limit_above_valence_band_eV": -1.1, "n_type_limit_below_conduction_band_eV": -0.85, "growth_for_these_limits": "the best for each doping"}, "structure": {"cell": {"a": 5.766, "b": 5.81, "c": 5.858, "beta": 112.47}, "sites": [["Rh", "4e", 0.2278, 0.0016, 0.2105], ["P", "4e", 0.1656, 0.1226, 0.813], ["P", "4e", 0.3398, 0.6198, 0.1335]], "relaxed_in": "r²SCAN", "starting_structure": "a calculated one from the Materials Project"}, "ground_state": {"method": "r²SCAN", "program": "our DFT code", "energy_above_hull_meV_per_atom": 0, "magnetic_order": "none"}, "notes_on_the_results": {"notes": ["The limits are from vacancies of Rh and P; the vacancy of a whole P₂ group; interstitial Rh and P; the antisites Rh on P and P on Rh. Net charges are in brackets, with any spin. The elements' usual charges are no guide here, so each is taken with its electrons paired at growing charges of both signs, up to one that is too great for it, and beyond 4 only as far as its ions' full charges lead. Unpaired electrons are tried where one of those states has a level for them. A listed state needn't be the defect's stable one anywhere in the gap, and at a high charge may include carriers that the host traps beside it. A defect that rebuilds its bonds in a way that wasn't calculated may cost less, which would make a limit too hopeful. No group was calculated as an interstitial. The supercell has 72 atoms, and its images lie 10.9 Å apart. There, at one mean-value k-point, away from Γ, VASP relaxed 110 defect structures with PBEsol, and then, with r²SCAN, each defect's best at each charge that it held. A relaxation stops, often at its first step in the second functional, once it is predicted to gain under 4 meV more in the first or 8 meV in the second, and that gain is counted. One that runs out of steps may have up to 50 meV left. The size correction (after Kumagai and Oba) uses a static permittivity of 24 to 27 by axis.", "Aligned by the mean electrostatic potential, HSE06's valence-band top lies 0.26 eV below r²SCAN's, and its conduction-band bottom 0.09 eV above r²SCAN's, whose gap is 0.47 eV with the supercell's settings. The chemical potentials are bounded by the crystal's competing phases, calculated in our DFT code with r²SCAN at 0 K. Any lower form of its own formula is ignored.", "p-type limit: −1.10 eV, counted from the valence-band top into the gap, and so inside the band. Only with the Fermi level there would Rh on P (4+) cost nothing. This is in the growth that favours p-type doping most, with chemical potentials, counted from the elements at 0 K, of −1.33 eV for Rh and −0.45 eV for P, in equilibrium with solid RhP₃ from the Materials Project.", "In that growth, with the Fermi level at the valence-band top, the formation energies, in the order in which the donors would pin it, are 4.39 eV for Rh on P (4+), 3.43 eV for interstitial Rh (3+), 3.60 eV for interstitial P (3+), 3.96 eV for Rh on P (3+, spin 1/2), 3.21 eV for interstitial Rh (2+, spin 1/2), 3.81 eV for interstitial P (2+, spin 1/2), 4.22 eV for Rh on P (2+), 2.28 eV for the P vacancy (+), 3.10 eV for interstitial Rh (+), 3.98 eV for Rh on P (+, spin 1/2), 4.07 eV for interstitial P (+) and 4.74 eV for the Rh vacancy (+). Where a defect costs more at a greater charge, by these energies it never takes that charge with the Fermi level in the gap. Rh on P (4+) has 3 P at 2.26 to 2.31 Å and 3 Rh at 2.52 to 2.75 Å, where P had 1 P at 2.22 Å and 3 Rh at 2.41 Å (of which 1 Rh is now 4.07 Å away), and lies 1.6 Å off the site.", "n-type limit: −0.85 eV, counted from the conduction-band bottom into the gap, and so inside the band. Only with the Fermi level there would the P₂ vacancy (5−, spin 1/2) cost nothing. This is in the same growth.", "In that growth, with the Fermi level at the conduction-band bottom, the formation energies, in the order in which the acceptors would pin it, are 4.23 eV for the P₂ vacancy (5−, spin 1/2), 3.64 eV for the P₂ vacancy (4−), 3.03 eV for the P vacancy (3−), 3.26 eV for the P₂ vacancy (3−, spin 1/2), 2.77 eV for the P vacancy (2−, spin 1/2), 4.28 eV for interstitial Rh (3−), 4.53 eV for the Rh vacancy (3−), 3.10 eV for the P₂ vacancy (2−), 3.17 eV for Rh on P (2−), 5.90 eV for interstitial P (3−), 4.01 eV for interstitial Rh (2−, spin 1/2), 4.25 eV for the Rh vacancy (2−, spin 1/2), 2.21 eV for the P vacancy (−), 3.05 eV for Rh on P (−, spin 1/2), 3.25 eV for the P₂ vacancy (−, spin 1/2), 3.66 eV for interstitial Rh (−), 4.22 eV for the Rh vacancy (−, spin 1) and 4.65 eV for interstitial P (−). Where a defect costs more at a greater charge, by these energies it never takes that charge with the Fermi level in the gap. Around the P₂ vacancy (5−, spin 1/2), its 6 nearest Rh (at first 2.87 to 2.95 Å away) move about 0.1 Å outwards, and its 7 nearest P (at first 3.09 to 3.49 Å away) move about 0.05 Å inwards, counted from where the group's middle was.", "The Rh vacancy (3+), the Rh vacancy (2+), the P vacancy (3+), the P vacancy (2+), the P₂ vacancy (2+), the P₂ vacancy (+), Rh on P (6+), Rh on P (5+), P on Rh (2+) and P on Rh (+) are left out, since each doesn't hold that charge here, and takes electrons from the valence band or from distant atoms. Interstitial P (2−), Rh on P (4−), Rh on P (3−), P on Rh (2−) and P on Rh (−) are left out, since each doesn't hold that charge here, and gives electrons to the conduction band or to distant atoms. Whether a defect holds a charge was tested only in PBEsol or r²SCAN, so a state that is left out might be held with the Fermi level between r²SCAN's band edge and HSE06's. Both limits lie beyond r²SCAN's own band edges, so such a state could pin the Fermi level sooner. A hole or an electron in a wide orbital that is made of a band's own states is taken to move with that band's edge from r²SCAN to HSE06. The formation energies above include that change, which is 0.51 eV for the Rh vacancy (+), 0.51 eV for interstitial Rh (3+), 0.26 eV for interstitial Rh (2+, spin 1/2), 0.51 eV for Rh on P (2+), 0.51 eV for Rh on P (4+), 0.26 eV for Rh on P (+, spin 1/2), 0.26 eV for Rh on P (3+, spin 1/2), 0.18 eV for the Rh vacancy (3−), 0.09 eV for the Rh vacancy (2−, spin 1/2), 0.37 eV for the P vacancy (3−), 0.28 eV for the P vacancy (2−, spin 1/2), 0.18 eV for the P₂ vacancy (4−), 0.09 eV for the P₂ vacancy (3−, spin 1/2), 0.37 eV for the P₂ vacancy (5−, spin 1/2), 0.18 eV for interstitial Rh (−), 0.18 eV for interstitial Rh (3−), 0.09 eV for interstitial Rh (2−, spin 1/2), 0.18 eV for interstitial P (−), 0.18 eV for interstitial P (3−), 0.18 eV for Rh on P (2−) and 0.09 eV for Rh on P (−, spin 1/2). Far inside a band, a charge state that wasn't calculated can form first. So may one that the defect doesn't hold at the band's edge. Such a limit can therefore be too hopeful, by up to about 1 eV.", "The remaining notes are on the crystal's structure and ground state.", "In r²SCAN, a gap as narrow as this crystal's is often half the real one, or less."]}, "run_times": {"this_property": ["Our DFT code, r²SCAN single point (12 atoms, 48 k-points): 8 s on 4 vCPUs (AMD EPYC).", "Our DFT code, HSE06 single point with band energies (12 atoms, 90 k-points, bands at 7 k-points): 2.0 min on 16 vCPUs (AMD EPYC).", "Our DFT code, r²SCAN single point with band energies (12 atoms, 5×5×5 k-mesh, bands at 4 k-points): 10 s on 4 vCPUs (AMD EPYC).", "Our DFT code, r²SCAN DFPT Γ-point phonons, permittivity and Born charges with their ground state (12 atoms, 128 k-points, 520-point k-mesh for the density and further k-points of its own for the field's response): 2.2 min on 16 vCPUs (AMD EPYC).", "pydefect, finite-size charge corrections, 147 runs: 2 to 4 s each on 4 vCPUs, summing to 6.8 min.", "Its runs, timed or not, include those on the perfect crystal, and any on an element, but not those behind its hull of competing phases."]}}